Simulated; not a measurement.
{"title": "A matched pair for the selective deposition of Si: SiH₄, with no inhibitor, on Cl-terminated Si and on SiO₂", "precursor": "SiH₄ [silane]", "series": ["Selective deposition: SiH₄ [silane], with no inhibitor, on two surfaces. The first is each member in turn, and the second is amorphous SiO₂ with 4.1 OH per nm²", "Selective deposition: each precursor, with no inhibitor, on two surfaces. The first is Si(100)-(2×1), with one Cl on each dimer atom, and the second is amorphous SiO₂ with 4.1 OH per nm²"], "method": "Plane-wave PAW DFT, on periodic slabs. Learned potentials quenched any glass and proposed the poses and paths, and r²SCAN+rVV10 refined the lowest, so it gives the structures, bond lengths and charges. The other functionals' energies are single points on those structures, with hybrids only where the slab has a gap. A lower pose or path may exist, and only a few sorts of first reaction were searched.", "known_errors": "Such calculations failed our test of whether they predict a measured selectivity. A kinetic rule, which we fixed beforehand, turned their energies into a call of growth on one surface, on the other, or with no selectivity. It was right for 22 of 50 published cases (44%), where always saying “no selectivity” is right for 25. Of the 25 selective cases it got 6 and had 3 backwards, and it called 9 of the other 25 selective. Where all the functionals agreed it was right for 19 of 38. On 24 further cases it got 11, as does that same guess. This tests the slabs, the energies and that rule together, and says nothing of any one energy's accuracy. The simpler comparisons of rates that are given here weren't tested themselves, and neither they nor the methods' agreement should be read as a forecast of whether or where a film grows. Each surface is one small, ideal patch, which is taken to stay as it is. A rate is that of the most reactive site that was found, however scarce, so a face with few such sites can seem as reactive as one with many. Steps, grain boundaries, dirt, later reactions, the precursor's decomposition in the gas and the growth of nuclei are left out, so a ratio of first steps' rates isn't a film's selectivity. This method's transition states missed our check against measurements: r²SCAN+rVV10 put 18 of 19, mostly of small molecules on silicon and metals, lower against the gas than experiments do, and was off by 0.38 eV on average (76% of their mean size, or 3.7 decades in a rate at 250 °C), and rev-vdW-DF2 by 0.30 eV (59%). A second check judged r²SCAN+rVV10's mean errors by pass marks that we fixed beforehand. Its measurements are mostly of small molecules, and its desorptions mostly of weakly bound ones, near 200 K. The 55 free-energy barriers to desorption from metals were 22% off, mostly too high, which passes, but is no better than guessing one value for all (rev-vdW-DF2 was 30% off, mostly too low, and misses). Without Au and Ag r²SCAN+rVV10's error is 32%, which would miss. The 31 on bare oxides and graphite were 18% off, which passes (rev-vdW-DF2 was 29% off, and misses). The 20 prefactors of desorption were 1.5 decades off, mostly too high, which only just passes, but is no better than guessing one value for all. The 16 free-energy barriers to a first reaction on metals were 26% off, mostly too low, which misses (rev-vdW-DF2 was 26% off, mostly too low, and misses). The 14 free-energy barriers to a layer's decomposition on metals were 51% off, mostly too high, which misses, and is no better than guessing one value for all (rev-vdW-DF2 was 50% off, and misses). The worst was four times too high, in a perfect layer that left its fragments no free site, and 3 more layers gave no value. The 10 chances that a precursor reacts at a collision were 4.2 decades off, too high in 8, which misses, and is no better than guessing one value for all (rev-vdW-DF2 was 4.0 decades off, too high in 8, and misses). About half of those references are our estimates from the dose that saturates a face, whereas the calculation is for its best site. The 12 chances that H₂ or CH₄ reacts at a collision with a metal were 1.6 decades off, too high in 12, which passes (rev-vdW-DF2 was 1.0 decades off, too high in 10, and passes). The 43 full layers' densities were 27% off, which misses. On metals the outcome was right for 42 of 43 molecules that react on heating, and 18 of 27 that leave whole, which misses. Another 5 of its slowest cases hadn't ended. No rate was checked for a precursor of Mo, Ru or Hf, on a native oxide, or for any precursor on a layer. The SiO₂ slab isn't in its lowest form. The values here count from the slab as it was prepared, unless they say otherwise.", "definitions": "Energies are electronic ones, in eV, with no zero-point term. A binding energy, a top and a reaction energy count from the surface and the molecule apart, and are negative where they lie lower. A reaction's top is its highest saddle, or what stands in for one, and its products may lie higher still. Its barrier is that top above the whole molecule's bound state, as it's given. No barrier was searched between that state and the gas or a path's start, so the desorption barrier is taken as the binding's size. A reaction's values are those of the site where its path was followed, and its product may lie lower at another. A table of the fastest reaction's rates takes each method's own fastest at each temperature. A star marks what is bound to the surface, and ·H a molecule or ligand that has taken up a hydrogen.", "rates": {"about": "Rates are by transition-state theory, from each named method's energies on r²SCAN+rVV10's structures, with a value for each temperature. The spread is the range of the methods' logarithms. rev-vdW-DF2 and optB88-vdW are close kin, so their agreement shows little. Gases are ideal, with their translation, rigid rotation, symmetry number and spin. Calculated vibrations are r²SCAN+rVV10's harmonic ones, of the whole molecule and of the surface's light atoms that it engages. A small imaginary one counts as real, and any under 50 cm⁻¹ is raised to that. Estimated vibrations come from a rule of ours, which turns a gas's rigid motions into soft vibrations and is fitted to calculated ones, so their prefactors are only typical ones. On 919 calculated states, most of them outside that fit, it misses the free energy's thermal part by 12% on average (about 13-fold in a rate at 280 °C), and by far more with bulky ligands, so it's shifted to match a like calculated state where there is one. Every site is taken to cover 0.2 nm², to match the calculated one, to ignore its neighbours and to trap each molecule that strikes it while it's empty. Desorption follows from that by detailed balance. “At once” marks a constant over kT/h, about 10¹³ s⁻¹, where this theory fails and no spread is given. A reaction's rate is how fast an unreacted site is converted for good, if that were its only reaction. A product can fall back until its by-product leaves, or until a further step uses it up, which is assumed to take a second. Only the time that a site spends unreacted is counted, so a rate can exceed that step's. The rate includes the wait for a molecule, so it can't exceed the collisions, and methods that all reach that limit may still differ on the barrier. Tunnelling, other conformers and a weakly bound molecule's free gliding are left out, so the spread isn't the whole error. These are single steps on an ideal face, and not rates of growth.", "celsius": [400, 500, 600], "pressures_Pa": {"precursor": 10}}, "surfaces": {"Cl-terminated Si": {"is": "Si(100)-(2×1), with one Cl on each dimer atom", "slab's_band_edges_from_the_vacuum_eV": {"r²SCAN+rVV10": {"highest_filled": -6.22, "lowest_empty": -4.71}, "HSE06-D3(BJ)": {"highest_filled": -6.55, "lowest_empty": -4.6}}}, "SiO₂": {"is": "amorphous SiO₂ with 4.1 OH per nm²", "note": "This is one patch of 1.5 nm² of one glass, whose sites differ from each other and from other patches'. It has strained small rings, and hollows about 5 Å deep.", "slab's_band_edges_from_the_vacuum_eV": {"r²SCAN+rVV10": {"highest_filled": -8.15, "lowest_empty": -1.93}, "HSE06-D3(BJ)": {"highest_filled": -9.09, "lowest_empty": -1.75}}}}, "precursor_on_the_clean_surfaces": {"Cl-terminated Si": {"cell": "1.18 nm², 80 atoms before the gas, 2×2 k-points and 510 eV", "whole_molecule": {"held_by": "no bond or hydrogen bond, going by distances", "shortest_distances_Å": {"its Si to the face's Cl": 3.67}, "binding_energy_eV": {"r²SCAN+rVV10": -0.13, "rev-vdW-DF2": -0.13, "optB88-vdW": -0.2, "HSE06-D3(BJ)": -0.16, "ωB97M-V": -0.15, "spread": "0.07 eV (54%)"}, "vibrations": "calculated", "desorption": {"log10_prefactor_per_second_at_500_C": 12.6, "log10_rate_constant_per_second": {"r²SCAN+rVV10": [12.9, 12.8, 12.8], "rev-vdW-DF2": [12.8, 12.8, 12.8], "optB88-vdW": [12.4, 12.4, 12.4], "HSE06-D3(BJ)": [12.6, 12.6, 12.6], "ωB97M-V": [12.7, 12.7, 12.7], "spread": [0.5, 0.4, 0.4]}}}, "fastest_reaction_by_r²SCAN+rVV10_at_500_C": {"equation": "Cl* + SiH₄ → H* + SiH₃Cl", "sort": "a swap of its H for the face's Cl", "lengths_at_its_top_Å": {"Cl–Si, parting": 2.42, "Si–H, parting": 1.71, "Si–Cl, forming": 2.45, "H–Si, forming": 1.62}, "barrier_eV": {"r²SCAN+rVV10": 1.57, "rev-vdW-DF2": 1.5, "optB88-vdW": 1.54, "HSE06-D3(BJ)": 1.53, "ωB97M-V": 1.65, "spread": "0.15 eV (10%)"}, "top_eV": {"r²SCAN+rVV10": 1.44, "rev-vdW-DF2": 1.37, "optB88-vdW": 1.35, "HSE06-D3(BJ)": 1.36, "ωB97M-V": 1.5, "spread": "0.15 eV (10%)"}, "vibrations": "calculated", "log10_prefactor_per_second_at_500_C": 10.5}, "log10_rate_of_the_fastest_reaction_per_site_per_second": {"r²SCAN+rVV10": [-9.5, -8.0, -6.8], "rev-vdW-DF2": [-8.9, -7.5, -6.4], "optB88-vdW": [-8.7, -7.3, -6.2], "HSE06-D3(BJ)": [-8.8, -7.4, -6.3], "ωB97M-V": [-9.9, -8.3, -7.1], "spread": [1.2, 1.0, 0.9]}, "other_reactions": [{"equation": "SiH₄ → SiH₃* + H*, opening one of the face's Si–Si bonds", "r²SCAN+rVV10": {"top_eV": 2.14, "reaction_energy_eV": 0.54}, "notes_on_the_results": {"doubts": ["At 500 °C its product mostly falls back."]}}]}, "SiO₂": {"cell": "1.45 nm², 101 atoms before the gas, 1×1 k-points and 540 eV", "whole_molecule": {"held_by": "no bond or hydrogen bond, going by distances", "shortest_distances_Å": {"its Si to the face's O": 3.23}, "bader_charge_of_the_bound_molecule_e": 0.01, "binding_energy_eV": {"r²SCAN+rVV10": -0.33, "rev-vdW-DF2": -0.31, "optB88-vdW": -0.44, "HSE06-D3(BJ)": -0.41, "ωB97M-V": -0.37, "spread": "0.13 eV (39%)"}, "vibrations": "calculated", "desorption": {"log10_prefactor_per_second_at_500_C": 13.7, "log10_rate_constant_per_second": {"r²SCAN+rVV10": [12.5, 12.7, 12.8], "rev-vdW-DF2": [12.6, 12.8, 12.9], "optB88-vdW": [11.7, 11.9, 12.1], "HSE06-D3(BJ)": [11.9, 12.1, 12.3], "ωB97M-V": [12.2, 12.4, 12.5], "spread": [0.9, 0.9, 0.8]}}}, "fastest_reaction_by_r²SCAN+rVV10_at_500_C": {"equation": "O–H* + SiH₄ → O–SiH₃* + H₂", "sort": "exchange of its H with the face's O–H", "lengths_at_its_top_Å": {"O–H, parting": 1.19, "Si–H, parting": 1.71, "H–H, forming": 1.03, "Si–O, forming": 1.83}, "barrier_eV": {"r²SCAN+rVV10": 1.5, "rev-vdW-DF2": 1.48, "optB88-vdW": 1.55, "HSE06-D3(BJ)": 1.64, "ωB97M-V": 1.82, "spread": "0.34 eV (23%)"}, "top_eV": {"r²SCAN+rVV10": 1.17, "rev-vdW-DF2": 1.17, "optB88-vdW": 1.12, "HSE06-D3(BJ)": 1.23, "ωB97M-V": 1.45, "spread": "0.33 eV (28%)"}, "vibrations": "calculated", "log10_prefactor_per_second_at_500_C": 10.7}, "log10_rate_of_the_fastest_reaction_per_site_per_second": {"r²SCAN+rVV10": [-7.2, -6.1, -5.2], "rev-vdW-DF2": [-7.1, -6.1, -5.2], "optB88-vdW": [-6.7, -5.7, -4.9], "HSE06-D3(BJ)": [-7.6, -6.5, -5.6], "ωB97M-V": [-9.2, -7.9, -6.8], "spread": [2.5, 2.2, 1.9]}}}, "comparison": {"about": "These are calculated steps on ideal slabs, and no forecast of whether or where a film grows, even where the methods agree. A rule that we built on such steps called 22 of 50 published cases of selective deposition rightly (44%), where always saying “no selectivity” gets 25. What follows comes from the same states as the rates above. The precursor's uptake is how often an empty site gains it for at least a second. Where the bound molecule stays that long, every collision is assumed to count, less any that a calculated saddle before that state turns back. Otherwise it's the collisions times the chance of its likeliest reaction that leaves its central atom there. It has a range where a product can fall back or carry that atom off, or where the whole molecule, if it ignored its neighbours, would fill most sites but leaves within a second, as the further step that uses that state up takes a second or no time. Where r²SCAN+rVV10 has a by-product leave within that second, its calculated exit is the further step, and gives no range.", "log10_of_the_precursor's_uptake_on_Cl-terminated Si_over_that_on_SiO₂": {"r²SCAN+rVV10": ["-9.7 to -2.3", "-10.1 to -1.9", "-10.5 to -1.6"], "rev-vdW-DF2": ["-9.7 to -1.8", "-10.2 to -1.4", "-10.5 to -1.1"], "optB88-vdW": ["-9.7 to -2.0", "-10.2 to -1.6", "-10.5 to -1.3"], "HSE06-D3(BJ)": ["-8.1 to -1.3", "-8.7 to -1.0", "-9.2 to -0.8"], "ωB97M-V": ["-7.5 to -0.7", "-7.6 to -0.5", "-8.2 to -0.3"], "spread": [2.2, 2.6, 2.3]}, "at_500_C": "By r²SCAN+rVV10, on Cl-terminated Si the precursor is taken up by reacting (SiH₄ → SiH₃* + H*, opening one of the face's Si–Si bonds), at under 10^-10 s⁻¹, or at about 10^-8 s⁻¹ if the product of another path (Cl* + SiH₄ → H* + SiH₃Cl), which can fall back or desorb, is used up at once. On SiO₂ the precursor is taken up by reacting (O–H* + SiH₄ → O–SiH₃* + H₂), at about 10^-6 s⁻¹. Its calculated uptake is at least tenfold faster on SiO₂ by r²SCAN+rVV10, rev-vdW-DF2, optB88-vdW and HSE06-D3(BJ), but left undecided between the two by ωB97M-V. It's under 10^-4 s⁻¹ on both by all 5 methods."}, "run_times": {"about": "Measured hours of all the calculations that this pair draws on, most of which other records share. A card is a GPU.", "programs": ["dft", "dft", "PET-MAD-S 1.6.0", "simple-dftd3 1.7"], "r²SCAN+rVV10": {"core_hours": 68.09}, "rev-vdW-DF2": {"core_hours": 3.69}, "optB88-vdW": {"core_hours": 3.76}, "HSE06-D3(BJ)": {"core_hours": 24.71}, "ωB97M-V": {"core_hours": 74.57, "card_hours": 0.01}, "searches, and other runs": {"core_hours": 42.14, "card_hours": 0.06}}}